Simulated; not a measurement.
{"formula": "VSe2", "space_group": "P-3m1", "property": "phonon-limited electrical resistivity", "method": {"name": "An attempt at harmonic phonons and their coupling to each spin's electrons by linear response in PBEsol, without spin–orbit coupling, and then at the Boltzmann equation with the spins held as they came out, whose result our own script scales to the converged plasma energies", "program": "dft"}, "notes": ["Magnons and disorder of the spins are left out. They add to the resistivity and mix the two spins' currents, the more so the nearer the ordering temperature is, which isn't calculated here.", "The second relaxation and the linear response have no dispersion forces.", "These numbers are for spins that are held in order, which can itself make directions differ. If the real crystal orders only below 300 K, or not at all, then at 300 K its current isn't polarised, and any disordered moments may scatter more than the phonons do.", "It's in PBEsol since the DFT code's linear response in r²SCAN doesn't take magnets.", "The remaining notes are on the crystal's structure and ground state.", "Without a U, r²SCAN+rVV10 can turn an insulating sulfide or selenide with moments into a metal, as r²SCAN did GaV₄S₈ in our tests, though most such metals had no gap in HSE06 either.", "r²SCAN+rVV10 can give a metal moments that are too large, or that the real one lacks, and can choose the wrong order."], "caution": "Some of these results are doubtful; see the notes after them.", "structure": {"cell": {"a": 3.407, "c": 6.127}, "sites": [["V", "1a", 0, 0, 0], ["Se", "2d", "1/3", "2/3", 0.2498]], "relaxed_in": "r²SCAN+rVV10", "starting_structure": "a calculated one from the Materials Project"}, "values": {"resistivity_300K_microohm_cm": null}, "ground_state": {"method": "r²SCAN+rVV10", "program": "dft", "energy_above_hull_meV_per_atom": 11, "magnetic_order": "ferromagnetic", "kind_of_order_is_decided_in_this_method": false}, "notes_on_the_results": {"notes": ["No value is given. PBEsol loses or turns 78% of its moments, so the response would be of another state than the ground state's. Either state may be the real one.", "Its moments change by 100% with the smearing and k-points of the linear response, so they are too fragile for it. The run's numbers follow all the same. They may be far off.", "The DFT code relaxed the crystal again in PBEsol, starting from the ground state's magnetic order, where its volume is 6.9% smaller and its cell's proportions change by 5%. The moments within its atoms' spheres are 81% below the ground state's, and its net moment is 0.30 μB per formula unit, against the ground state's 1.08. Linear response gave its harmonic phonons and their coupling to each spin's electrons, on a mesh that stands for a supercell 13 Å wide.", "With the spins held as they came out, the Boltzmann equation gives a perfect crystal 156 μΩ cm from phonons at 300 K, as the inverse of its mean conductivity. It is 134 in the plane of a and b, and 229 along c. The mean free path, weighted by the current, is 1.07 nm. That is so short that a real crystal's resistivity would begin to saturate.", "Carriers, in PBEsol: those of each spin have a plasma energy of 2.48 eV and 0.40 states per eV per atom, with λ = 1.21 and λ_tr = 1.97. λ_tr counts each collision by how much it turns the current.", "The two spins conduct alike along every direction, so the current isn't polarised.", "By Drude's formula, the resistivity is scaled from the plasma energies on the Fermi surface's mesh to the converged ones. On half as many points along each axis of that mesh, it differs by up to 3%. For any spin that carries much of the current, the full mesh's density of states is within 3% of the converged one. The phonons' own mesh wasn't refined. At q = (0, 0, 0.5) and q = (0.5, 0, 0.5) in the reciprocal axes of the cell that is given, where a distortion would double the primitive cell, the phonons are merely interpolated, so an instability there could be missed.", "The remaining notes are on the crystal's structure and ground state.", "Another structure of this formula, one built by analogy with a form of TaSe₂, in space group R3m, lies 5 meV per atom below the crystal.", "The magnetic order is undecided, since the lowest states are too close to rank with confidence."], "on_the_method": {"known_error": "It leaves out magnons and disorder of the spins, and in our tests it gave 0.24 to 0.79 times the measured resistivities of seven magnets that are ordered at 300 K, and Fe's current a polarisation of 21%, against 77% measured in a film (arXiv:2412.20531). Those runs had passed the checks that this one failed."}}, "run_times": {"this_property": ["PBEsol single point (3 atoms, 196 k-points, spin-polarised): 3 s on 4 vCPUs (AMD EPYC).", "PBEsol relaxation (3 atoms, 726 k-points, spin-polarised, 8 steps): 8 s on 4 vCPUs (AMD EPYC).", "PBEsol relaxation (3 atoms, 4,400 k-points, spin-polarised, 6 steps): 11 s on 16 vCPUs (AMD EPYC).", "PBEsol DFPT electron–phonon coupling with its ground state and Boltzmann resistivity (3 atoms, 972 k-points, 36-point q-mesh, 18,432-point fine k- and q-mesh, spin-polarised): 33 min on 60 vCPUs (Intel Xeon).", "Together these used 33 vCPU-hours."]}}